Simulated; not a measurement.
{"formula": "BaSrMgTeO6", "space_group": "F-43m", "property": "infrared spectrum", "method": {"name": "r²SCAN, from the harmonic vibrations at Γ and the Born charges", "program": "dft", "known_error": "In our tests of r²SCAN on 200 measured infrared and Raman lines of 41 crystals, half of the frequencies were within 1.6% and nine in ten within 7%, soft ones worst, but no intensity was compared with a measurement."}, "notes": ["By symmetry, the optical modes are A1 + E, seen in Raman spectra alone; 6T2, seen in both Raman and infrared spectra; and 2T1, seen in neither.", "Only a few kinds of bond are examined in naming a mode's motion, so it may also stretch others.", "The lines are at their harmonic, transverse frequencies. Stability away from Γ wasn't calculated. Intensities are areas, averaged over directions and for a mole of the formula as it's written. A relative one has the largest as 100, and is null where symmetry forbids the line. Only the main shares of the kinetic energy are given.", "The values leave out spin–orbit coupling.", "The remaining notes are on the crystal's structure and ground state.", "The gap in r²SCAN is typically 20 to 30% too narrow, by our tests."], "caution": "Some of these results are doubtful; see the notes after them.", "values": {"infrared_active_lines": 6, "strongest_line_cm-1": 301, "its_intensity_km_per_mol": 2450, "total_intensity_km_per_mol": 6548, "highest_polar_longitudinal_frequency_cm-1": 742, "lines": [{"frequency_cm-1": 48, "symmetry": "T1", "relative_intensity": null, "raman_active": false, "kinetic_energy": "O 100%"}, {"frequency_cm-1": 109, "symmetry": "T2", "relative_intensity": 21, "raman_active": true, "kinetic_energy": "Sr 80%"}, {"frequency_cm-1": 152, "symmetry": "T2", "relative_intensity": 20, "raman_active": true, "kinetic_energy": "Ba 65%, Te 19%"}, {"frequency_cm-1": 286, "symmetry": "T1", "relative_intensity": null, "raman_active": false, "kinetic_energy": "O 100%"}, {"frequency_cm-1": 301, "symmetry": "T2", "relative_intensity": 100, "raman_active": true, "kinetic_energy": "Mg 74%, O 24%"}, {"frequency_cm-1": 379, "symmetry": "T2", "relative_intensity": 30, "raman_active": true, "kinetic_energy": "O 44%, Te 37%, Mg 19%"}, {"frequency_cm-1": 415, "symmetry": "T2", "relative_intensity": 10, "raman_active": true, "kinetic_energy": "O 98%"}, {"frequency_cm-1": 570, "symmetry": "E", "relative_intensity": null, "raman_active": true, "kinetic_energy": "O 100%", "motion": "stretches Te–O"}, {"frequency_cm-1": 659, "symmetry": "T2", "relative_intensity": 86, "raman_active": true, "kinetic_energy": "O 91%", "motion": "stretches Te–O"}, {"frequency_cm-1": 753, "symmetry": "A1", "relative_intensity": null, "raman_active": true, "kinetic_energy": "O 100%", "motion": "stretches Te–O"}]}, "structure": {"cell": {"a": 8.035}, "sites": [["Ba", "4a", 0, 0, 0], ["Sr", "4b", 0.5, 0.5, 0.5], ["Mg", "4c", 0.25, 0.25, 0.25], ["Te", "4d", 0.75, 0.75, 0.75], ["O", "24g", 0.5102, 0.25, 0.25]], "relaxed_in": "r²SCAN", "starting_structure": "a calculated one from the Materials Project"}, "ground_state": {"method": "r²SCAN", "program": "dft", "energy_above_hull_meV_per_atom": 11, "magnetic_order": "none"}, "notes_on_the_results": {"notes": ["The second strongest line, at 659 cm⁻¹, is 86% as strong as the strongest, so a small error could make them change places.", "The Born charges, as means over directions and each element's atoms, are 2.73 for Ba, 2.56 for Sr, 2.55 for Mg, 4.60 for Te and −2.07 for O. A line's dipole needn't follow from the mean Born charges, since their principal values run from −2.65 to −1.66 for O. A flat surface's strongest phonon polariton, at which the permittivity is −1, lies at 720 cm⁻¹, and most of its motion is that of lines of higher frequency than the one at 301 cm⁻¹."]}, "run_times": {"this_property": ["r²SCAN DFPT Γ-point phonons, permittivity and Born charges with their ground state (10 atoms, 4×4×4 k-mesh, further k-points of its own for the field's response): 35 s on 4 vCPUs (AMD EPYC)."]}}